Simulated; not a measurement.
{"formula": "Ti2GeC", "space_group": "P6_3/mmc", "property": "the elastic constants, and the bulk, shear and Young's moduli", "method": {"name": "small strains, starting from the crystal as relaxed in r²SCAN+rVV10", "program": "our DFT code", "run_in": "r²SCAN+rVV10", "as_run": ["Our DFT code strained the relaxed crystal, in r²SCAN+rVV10."], "in_general": "The cell is strained slightly along each independent direction, its atoms are relaxed, and the elastic constants are read from the stresses, in the ground state's own method and magnetic order. The moduli are Hill's means for a dense polycrystal at 0 K. They say how a perfect crystal gives at first, and nothing of when it yields or breaks. Our DFT code, VASP or ABINIT gives the forces and stresses, and our own scripts fit the constants to them. Outside our DFT code they also relax the atoms, and they correct VASP's stress for its cutoff."}, "notes": ["Our DFT code strained the relaxed crystal, in r²SCAN+rVV10."], "values": {"bulk_modulus_in_GPa": 170, "shear_modulus_in_GPa": 117, "Young's_modulus_in_GPa": 285}, "structure": {"cell": {"a": 3.077, "c": 12.884}, "sites": [["Ti", "4f", "1/3", "2/3", 0.5895], ["Ge", "2c", "1/3", "2/3", 0.25], ["C", "2a", 0, 0, 0]], "relaxed_in": "r²SCAN+rVV10", "starting_structure": "a calculated one from the Materials Project"}, "notes_on_the_results": {"notes": ["Elastic constants in GPa (atoms relaxed under strains of about 2%, x along a and y in the plane of a and b): C₁₁ = 311, C₁₂ = 84.1, C₁₃ = 106, C₃₃ = 321, C₄₄ = 129.", "A polycrystal, by Hill's mean: bulk modulus 170 GPa, shear modulus 117 GPa, Young's modulus 285 GPa, Poisson's ratio 0.22."]}, "run_times": {"this_calculation": ["Our DFT code, r²SCAN+rVV10 relaxation in a fixed cell for the elastic constants, 4 runs (8 atoms, 2,904 k-points): from 13 s (3 steps) to 67 s (5 steps) on 16 vCPUs (AMD EPYC), summing to 2.7 min."]}}